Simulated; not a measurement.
{"material": "amorphous Ti₀.₉Zr₀.₁O₁.₇₁N₀.₁₉ on SiGe", "family": "amorphous insulators on silicon, germanium and other cubic channels", "design": {"channel": "SiGe", "host": "Ti", "guest": "Zr", "share": 0.1, "nitrogen": 0.1}, "what": "one periodic stack of amorphous Ti₀.₉Zr₀.₁O₁.₇₁N₀.₁₉ and SiGe(001), with two interfaces", "formula": "Ti38Zr4Ge44N10O85Si44", "method": "A stack is periodic, with two abrupt interfaces on SiGe(001), and has no native oxide, interlayer, hydrogen or fixed charge. The insulator has just enough extra anions to take the electrons of the faces' cut bonds. The channel is an unstrained, ordered cell of eight atoms, and not a random alloy. The insulator was melted and quenched between the faces by the learned potential PET-MAD, with every mass set to 25 u, under restraints that keep the channel whole, its back bonds free of anions, the anions apart and the film unpolarised. Then r²SCAN relaxed it for up to about eight steps at one k-point, with the channel's inner planes held, and lined up the two sides by the potentials at their atoms. The insulator's edges are medians over 6 cells of the glass alone, which PET-MAD quenched and r²SCAN relaxed. They are from PBE0 with 1/ε∞ of exact exchange, in one snapshot of PET-MAD's zero-point and 300 K vibrations. The channel's edges are HSE06's at r²SCAN's lattice, with the valence edge raised as spin–orbit coupling raises r²SCAN's. The code is our DFT code, but for the channel's lattice and spin–orbit shift and the glass's ε∞, which are VASP's.", "check_against_measurements": {"summary": "This method failed its check, against internal photoemission from one group on 12 channels and photoemission from seven groups on silicon. Between channels, a change in the insulator's conduction edge over the channel's valence edge was 0.68 eV off (root mean square), where 0.5 was allowed and predicting no change gives 0.70. A change of insulator was 0.69 eV off for electrons, against 0.64, and 0.87 for holes, against 0.92. Without silica, both were about twice as far off as predicting no change. Against internal photoemission, the conduction edges of insulators other than silica lay 0.5 eV too low on silicon, on average, and 0.5 eV too high on germanium. Barriers for holes were 0.7 eV too high on average, and Al₂O₃'s and HfO₂'s on silicon 0.9 to 2.3 eV too high. Nine of the alloy channels weren't compared, SiGe among them. The channel's gap, which the barrier for electrons subtracts, is unchecked, as are the density, the permittivity and the bonds.", "properties": {}}, "caveats": ["The potential feels no long-range field, and it sets where the ions near the interface end up, and so the interface's dipole. Melting eight pairs again in r²SCAN moved their mean barriers by up to 0.7 eV, and the standard errors leave that out.", "A stack has a gap if r²SCAN gives it over 0.3 eV at its one k-point. The others are averaged in, and the mean is unsound if they are the majority.", "By our own rule, a cell is partly crystallised if its cations' strongest Bragg peak is over half a perfect crystal's. Glassy ones have 0.15 to 0.4 of it, and some lie between.", "The hybrid's gaps of these glasses can miss those of real films by about 2 eV either way. Silica's is 9.9 eV against a measured 8.9 (Afanas'ev and Stesmans, 2000)."], "this_stack": {"electron_barrier_ev": 0.373, "hole_barrier_ev": 2.824, "r2scan_gap_at_one_k_point_ev": 0.453}, "mean_of_all_stacks": {"electron_barrier_ev": 0.428, "hole_barrier_ev": 2.77, "percent_with_a_gap": 80.0}, "partly_crystallised": false, "strongest_bragg_peak_of_the_cations": 0.218, "mean_atom_of_the_channel_faces": {"bonds_to_insulator_anions": 2.0, "bonds_to_insulator_cations": 0.188, "bonds_along_the_face": 0.0, "share_with_under_four_bonds": 0.0}, "largest_force_left_ev_angstrom": 0.069, "quench_ps": 13.8, "structure_from_learned_potential": {"lattice_angstrom": [[11.106, 0.0, 0.0], [0.0, 11.106, 0.0], [0.0, 0.0, 31.023]], "sites_fractional": [["Si", 0.9746, 0.9724, 0.446], ["Ge", 0.2607, 0.2546, 0.4411], ["Si", 0.0215, 0.5323, 0.4498], ["Ge", 0.2139, 0.7627, 0.4511], ["Si", 0.5318, 0.0253, 0.4525], ["Ge", 0.7394, 0.2417, 0.4369], ["Si", 0.4637, 0.4824, 0.4581], ["Ge", 0.7566, 0.7669, 0.4467], ["Si", 0.1175, 0.384, 0.404], ["Ge", 0.3903, 0.1195, 0.4017], ["Si", 0.1093, 0.8767, 0.3984], ["Ge", 0.3728, 0.6344, 0.4113], ["Si", 0.6059, 0.3873, 0.4053], ["Ge", 0.8865, 0.1216, 0.3995], ["Si", 0.6158, 0.8792, 0.404], ["Ge", 0.8771, 0.6256, 0.4033], ["Si", 0.0067, 0.2533, 0.3579], ["Ge", 0.248, 0.0008, 0.3589], ["Si", 0.997, 0.7464, 0.356], ["Ge", 0.2507, 0.5064, 0.3607], ["Si", 0.5045, 0.2526, 0.3576], ["Ge", 0.7454, 0.9995, 0.358], ["Si", 0.4988, 0.7485, 0.361], ["Ge", 0.7435, 0.5009, 0.36], ["Si", 0.1223, 0.125, 0.3132], ["Ge", 0.3778, 0.375, 0.3132], ["Si", 0.1223, 0.625, 0.3132], ["Ge", 0.3778, 0.875, 0.3132], ["Si", 0.6223, 0.125, 0.3132], ["Ge", 0.8778, 0.375, 0.3132], ["Si", 0.6223, 0.625, 0.3132], ["Ge", 0.8778, 0.875, 0.3132], ["Si", 0.0027, 0.0, 0.2685], ["Ge", 0.2472, 0.25, 0.2685], ["Si", 0.0027, 0.5, 0.2685], ["Ge", 0.2472, 0.75, 0.2685], ["Si", 0.5027, 0.0, 0.2685], ["Ge", 0.7472, 0.25, 0.2685], ["Si", 0.5027, 0.5, 0.2685], ["Ge", 0.7472, 0.75, 0.2685], ["Si", 0.1223, 0.375, 0.2237], ["Ge", 0.3778, 0.125, 0.2237], ["Si", 0.1223, 0.875, 0.2237], ["Ge", 0.3778, 0.625, 0.2237], ["Si", 0.6223, 0.375, 0.2237], ["Ge", 0.8778, 0.125, 0.2237], ["Si", 0.6223, 0.875, 0.2237], ["Ge", 0.8778, 0.625, 0.2237], ["Si", 0.0027, 0.25, 0.179], ["Ge", 0.2472, 0.0, 0.179], ["Si", 0.0027, 0.75, 0.179], ["Ge", 0.2472, 0.5, 0.179], ["Si", 0.5027, 0.25, 0.179], ["Ge", 0.7472, 0.0, 0.179], ["Si", 0.5027, 0.75, 0.179], ["Ge", 0.7472, 0.5, 0.179], ["Si", 0.1223, 0.125, 0.1342], ["Ge", 0.3778, 0.375, 0.1342], ["Si", 0.1223, 0.625, 0.1342], ["Ge", 0.3778, 0.875, 0.1342], ["Si", 0.6223, 0.125, 0.1342], ["Ge", 0.8778, 0.375, 0.1342], ["Si", 0.6223, 0.625, 0.1342], ["Ge", 0.8778, 0.875, 0.1342], ["Si", 0.0034, 0.004, 0.0874], ["Ge", 0.2423, 0.253, 0.0871], ["Si", 0.9961, 0.5051, 0.0904], ["Ge", 0.2462, 0.7518, 0.0885], ["Si", 0.4996, 0.0045, 0.0913], ["Ge", 0.7495, 0.2495, 0.0884], ["Si", 0.5017, 0.501, 0.0879], ["Ge", 0.7464, 0.7485, 0.0888], ["Si", 0.1048, 0.3787, 0.0449], ["Ge", 0.3871, 0.1343, 0.0448], ["Si", 0.1224, 0.8782, 0.042], ["Ge", 0.3818, 0.6317, 0.0433], ["Si", 0.6202, 0.372, 0.0436], ["Ge", 0.8904, 0.1383, 0.0416], ["Si", 0.6139, 0.8743, 0.0484], ["Ge", 0.8777, 0.6283, 0.0426], ["Si", 0.9776, 0.2879, 0.9896], ["Ge", 0.2818, 0.9859, 0.0025], ["Si", 0.0218, 0.7338, 0.998], ["Ge", 0.2199, 0.5247, 0.0063], ["Si", 0.5331, 0.2251, 0.9963], ["Ge", 0.7364, 0.0127, 0.0096], ["Si", 0.4862, 0.7761, 0.9979], ["Ge", 0.7625, 0.4793, 0.9994], ["O", 0.2748, 0.4325, 0.9638], ["O", 0.2651, 0.0655, 0.9531], ["O", 0.9993, 0.4493, 0.7138], ["O", 0.4836, 0.1087, 0.8588], ["O", 0.5785, 0.2526, 0.7927], ["N", 0.1482, 0.748, 0.6229], ["O", 0.9638, 0.3562, 0.8676], ["Ti", 0.0146, 0.3136, 0.6779], ["O", 0.3446, 0.1323, 0.788], ["O", 0.1005, 0.2326, 0.7203], ["O", 0.3466, 0.6687, 0.8053], ["Ti", 0.4877, 0.2525, 0.6162], ["Ti", 0.6678, 0.1625, 0.5286], ["O", 0.2266, 0.5497, 0.7154], ["O", 0.3735, 0.178, 0.5736], ["O", 0.2662, 0.3919, 0.5533], ["Ti", 0.1522, 0.4106, 0.75], ["O", 0.5854, 0.1164, 0.5832], ["O", 0.9646, 0.7717, 0.9505], ["Ti", 0.8715, 0.2887, 0.8224], ["O", 0.9424, 0.4608, 0.4848], ["Ti", 0.4528, 0.0202, 0.5592], ["Ti", 0.2422, 0.6831, 0.6672], ["O", 0.3102, 0.535, 0.6376], ["O", 0.9067, 0.8142, 0.6664], ["O", 0.3772, 0.2889, 0.6572], ["Ti", 0.4713, 0.768, 0.8149], ["O", 0.6876, 0.7129, 0.4951], ["Ti", 0.0459, 0.4877, 0.8393], ["Ti", 0.3514, 0.4265, 0.6872], ["O", 0.7644, 0.2609, 0.5685], ["O", 0.225, 0.8809, 0.489], ["O", 0.6699, 0.5211, 0.87], ["N", 0.4974, 0.5276, 0.5086], ["O", 0.7122, 0.821, 0.6097], ["O", 0.7672, 0.0291, 0.5332], ["Ti", 0.2979, 0.443, 0.9082], ["Zr", 0.8073, 0.433, 0.9044], ["Ti", 0.4293, 0.8889, 0.6983], ["Ti", 0.7478, 0.9107, 0.6601], ["Ti", 0.8352, 0.0028, 0.8336], ["O", 0.8441, 0.0602, 0.8871], ["O", 0.4948, 0.2653, 0.9484], ["O", 0.486, 0.3631, 0.8614], ["O", 0.2968, 0.3496, 0.7376], ["Ti", 0.1762, 0.0744, 0.7217], ["O", 0.5332, 0.2572, 0.5119], ["Ti", 0.9694, 0.7577, 0.8295], ["Ti", 0.5617, 0.7755, 0.6213], ["O", 0.0616, 0.2356, 0.9515], ["Ti", 0.8894, 0.507, 0.759], ["N", 0.864, 0.3743, 0.9695], ["N", 0.1222, 0.6307, 0.977], ["O", 0.3153, 0.0088, 0.6995], ["N", 0.2591, 0.1756, 0.4933], ["O", 0.9061, 0.6074, 0.6329], ["Ti", 0.7544, 0.2004, 0.6243], ["Zr", 0.3815, 0.5297, 0.5757], ["Ti", 0.8964, 0.9304, 0.9214], ["O", 0.5494, 0.6329, 0.5877], ["O", 0.0396, 0.9991, 0.9334], ["O", 0.5562, 0.7205, 0.9576], ["O", 0.3106, 0.6881, 0.5575], ["O", 0.6791, 0.0088, 0.8119], ["N", 0.4953, 0.0071, 0.5047], ["Ti", 0.1816, 0.0375, 0.5186], ["N", 0.3748, 0.7812, 0.6501], ["Ti", 0.5121, 0.1123, 0.7995], ["O", 0.624, 0.2503, 0.6513], ["O", 0.8661, 0.8455, 0.8678], ["O", 0.1799, 0.0714, 0.8626], ["Ti", 0.2613, 0.0185, 0.816], ["O", 0.6258, 0.766, 0.7804], ["Ti", 0.8309, 0.6503, 0.6824], ["O", 0.7831, 0.9275, 0.7206], ["O", 0.489, 0.4999, 0.6992], ["Ti", 0.9819, 0.7507, 0.6152], ["Ti", 0.2968, 0.8152, 0.5914], ["Ti", 0.6159, 0.4055, 0.8235], ["O", 0.9122, 0.8853, 0.792], ["O", 0.9468, 0.8296, 0.5662], ["O", 0.4409, 0.7532, 0.733], ["O", 0.6311, 0.1197, 0.9891], ["O", 0.3601, 0.3752, 0.4647], ["O", 0.0843, 0.7509, 0.8723], ["Ti", 0.8951, 0.9358, 0.5237], ["Ti", 0.1321, 0.296, 0.5769], ["O", 0.0978, 0.7598, 0.789], ["Zr", 0.5809, 0.6167, 0.7329], ["O", 0.7861, 0.9375, 0.9629], ["O", 0.278, 0.9645, 0.5656], ["O", 0.1486, 0.9896, 0.7721], ["O", 0.7587, 0.5322, 0.7217], ["Ti", 0.2223, 0.66, 0.7677], ["O", 0.4764, 0.8658, 0.5827], ["O", 0.6973, 0.5282, 0.9487], ["O", 0.7961, 0.0441, 0.6363], ["O", 0.3836, 0.8721, 0.9837], ["O", 0.927, 0.6746, 0.7321], ["O", 0.7559, 0.5034, 0.5432], ["O", 0.1226, 0.3272, 0.6356], ["O", 0.9998, 0.3782, 0.79], ["O", 0.16, 0.519, 0.8881], ["O", 0.5343, 0.7325, 0.8663], ["Ti", 0.059, 0.6488, 0.9171], ["O", 0.4259, 0.5487, 0.9104], ["O", 0.7809, 0.2715, 0.4916], ["O", 0.1759, 0.7682, 0.7157], ["O", 0.385, 0.9065, 0.8199], ["O", 0.9303, 0.596, 0.8129], ["O", 0.5722, 0.9141, 0.6669], ["O", 0.0588, 0.9942, 0.697], ["O", 0.2834, 0.2769, 0.8964], ["Ti", 0.1455, 0.1171, 0.9195], ["O", 0.7804, 0.4049, 0.7901], ["Ti", 0.5678, 0.6198, 0.9086], ["Ti", 0.6694, 0.9168, 0.7618], ["Ti", 0.4446, 0.2351, 0.892], ["O", 0.7434, 0.3042, 0.8618], ["O", 0.9935, 0.363, 0.5606], ["N", 0.8699, 0.8723, 0.4669], ["Ti", 0.3764, 0.2761, 0.5248], ["Zr", 0.0121, 0.8501, 0.7343], ["O", 0.5652, 0.5226, 0.7883], ["O", 0.1152, 0.6343, 0.4675], ["O", 0.118, 0.1416, 0.565], ["O", 0.8734, 0.27, 0.6569], ["O", 0.8975, 0.1361, 0.8062], ["O", 0.9326, 0.5683, 0.8958], ["O", 0.6725, 0.7074, 0.6808], ["N", 0.1666, 0.5188, 0.7963], ["Ti", 0.6295, 0.6029, 0.533], ["N", 0.0215, 0.0271, 0.4954], ["Ti", 0.8569, 0.3844, 0.5292], ["O", 0.6502, 0.1159, 0.4578], ["O", 0.4956, 0.3871, 0.5869], ["O", 0.5311, 0.992, 0.7484]]}, "structure_after_r2scan": {"lattice_angstrom": [[11.106, 0.0, 0.0], [0.0, 11.106, 0.0], [0.0, 0.0, 31.023]], "sites_fractional": [["Si", 0.9743, 0.9699, 0.4458], ["Ge", 0.2589, 0.2537, 0.4403], ["Si", 0.0203, 0.5284, 0.4491], ["Ge", 0.2123, 0.7568, 0.4505], ["Si", 0.5301, 0.0244, 0.4509], ["Ge", 0.7375, 0.2378, 0.4367], ["Si", 0.4649, 0.4771, 0.4575], ["Ge", 0.7576, 0.7637, 0.4464], ["Si", 0.1173, 0.3819, 0.404], ["Ge", 0.3882, 0.1203, 0.4014], ["Si", 0.1102, 0.8735, 0.3988], ["Ge", 0.3728, 0.6319, 0.4122], ["Si", 0.6073, 0.3836, 0.4056], ["Ge", 0.8857, 0.1214, 0.4002], ["Si", 0.6155, 0.8751, 0.4047], ["Ge", 0.8765, 0.6242, 0.4033], ["Si", 0.0056, 0.2525, 0.3576], ["Ge", 0.2471, 0.9989, 0.3583], ["Si", 0.9959, 0.7459, 0.3558], ["Ge", 0.2505, 0.5051, 0.3606], ["Si", 0.5038, 0.2515, 0.3571], ["Ge", 0.7445, 0.9976, 0.3582], ["Si", 0.4977, 0.7469, 0.3607], ["Ge", 0.7437, 0.499, 0.3595], ["Si", 0.1223, 0.125, 0.3132], ["Ge", 0.3778, 0.375, 0.3132], ["Si", 0.1223, 0.625, 0.3132], ["Ge", 0.3778, 0.875, 0.3132], ["Si", 0.6223, 0.125, 0.3132], ["Ge", 0.8778, 0.375, 0.3132], ["Si", 0.6223, 0.625, 0.3132], ["Ge", 0.8778, 0.875, 0.3132], ["Si", 0.0027, 0.0, 0.2685], ["Ge", 0.2472, 0.25, 0.2685], ["Si", 0.0027, 0.5, 0.2685], ["Ge", 0.2472, 0.75, 0.2685], ["Si", 0.5027, 0.0, 0.2685], ["Ge", 0.7472, 0.25, 0.2685], ["Si", 0.5027, 0.5, 0.2685], ["Ge", 0.7472, 0.75, 0.2685], ["Si", 0.1223, 0.375, 0.2237], ["Ge", 0.3778, 0.125, 0.2237], ["Si", 0.1223, 0.875, 0.2237], ["Ge", 0.3778, 0.625, 0.2237], ["Si", 0.6223, 0.375, 0.2237], ["Ge", 0.8778, 0.125, 0.2237], ["Si", 0.6223, 0.875, 0.2237], ["Ge", 0.8778, 0.625, 0.2237], ["Si", 0.0027, 0.25, 0.179], ["Ge", 0.2472, 0.0, 0.179], ["Si", 0.0027, 0.75, 0.179], ["Ge", 0.2472, 0.5, 0.179], ["Si", 0.5027, 0.25, 0.179], ["Ge", 0.7472, 0.0, 0.179], ["Si", 0.5027, 0.75, 0.179], ["Ge", 0.7472, 0.5, 0.179], ["Si", 0.1223, 0.125, 0.1342], ["Ge", 0.3778, 0.375, 0.1342], ["Si", 0.1223, 0.625, 0.1342], ["Ge", 0.3778, 0.875, 0.1342], ["Si", 0.6223, 0.125, 0.1342], ["Ge", 0.8778, 0.375, 0.1342], ["Si", 0.6223, 0.625, 0.1342], ["Ge", 0.8778, 0.875, 0.1342], ["Si", 0.0064, 0.0011, 0.0875], ["Ge", 0.2463, 0.249, 0.0878], ["Si", 0.998, 0.5028, 0.0904], ["Ge", 0.2495, 0.7485, 0.0889], ["Si", 0.5024, 0.0017, 0.0911], ["Ge", 0.7532, 0.2459, 0.0886], ["Si", 0.5052, 0.4972, 0.0885], ["Ge", 0.749, 0.7463, 0.0892], ["Si", 0.1092, 0.3736, 0.0461], ["Ge", 0.3896, 0.1305, 0.0439], ["Si", 0.1268, 0.8747, 0.0417], ["Ge", 0.3855, 0.626, 0.0441], ["Si", 0.6253, 0.3689, 0.0436], ["Ge", 0.8934, 0.1328, 0.0409], ["Si", 0.6179, 0.871, 0.048], ["Ge", 0.8808, 0.6271, 0.0419], ["Si", 0.9872, 0.281, 0.9911], ["Ge", 0.289, 0.9766, 0.0024], ["Si", 0.03, 0.7276, 0.9985], ["Ge", 0.2253, 0.517, 0.0085], ["Si", 0.5396, 0.2205, 0.9973], ["Ge", 0.7394, 0.0081, 0.009], ["Si", 0.4902, 0.7682, 0.9995], ["Ge", 0.7722, 0.4721, 0.0005], ["O", 0.2798, 0.4199, 0.9665], ["O", 0.2756, 0.0556, 0.9521], ["O", 0.0099, 0.4366, 0.7143], ["O", 0.5094, 0.0908, 0.8642], ["O", 0.6, 0.2306, 0.7953], ["N", 0.1523, 0.7333, 0.623], ["O", 0.9802, 0.3474, 0.8682], ["Ti", 0.0242, 0.3034, 0.6765], ["O", 0.3605, 0.1238, 0.7957], ["O", 0.1067, 0.2152, 0.7168], ["O", 0.3678, 0.6537, 0.8058], ["Ti", 0.4936, 0.2432, 0.6151], ["Ti", 0.6722, 0.156, 0.5283], ["O", 0.2375, 0.5354, 0.7152], ["O", 0.3755, 0.1708, 0.5728], ["O", 0.2738, 0.3822, 0.5526], ["Ti", 0.1641, 0.4016, 0.7506], ["O", 0.5873, 0.1064, 0.5818], ["O", 0.9776, 0.7646, 0.95], ["Ti", 0.8891, 0.2765, 0.8229], ["O", 0.943, 0.4573, 0.485], ["Ti", 0.4535, 0.0128, 0.558], ["Ti", 0.2511, 0.669, 0.6662], ["O", 0.3183, 0.5228, 0.6374], ["O", 0.911, 0.8, 0.6666], ["O", 0.3831, 0.2737, 0.6569], ["Ti", 0.4812, 0.7582, 0.8215], ["O", 0.6928, 0.7048, 0.4952], ["Ti", 0.0633, 0.4775, 0.8401], ["Ti", 0.3597, 0.4119, 0.6866], ["O", 0.7699, 0.2499, 0.5688], ["O", 0.2239, 0.8756, 0.4889], ["O", 0.6809, 0.5039, 0.8709], ["N", 0.5019, 0.5202, 0.5084], ["O", 0.7165, 0.8072, 0.6107], ["O", 0.767, 0.0193, 0.5321], ["Ti", 0.3076, 0.4264, 0.9116], ["Zr", 0.8228, 0.422, 0.9055], ["Ti", 0.4314, 0.8706, 0.6974], ["Ti", 0.7523, 0.896, 0.661], ["Ti", 0.8504, 0.9889, 0.8336], ["O", 0.8558, 0.049, 0.8865], ["O", 0.4985, 0.2641, 0.9496], ["O", 0.4996, 0.3439, 0.8616], ["O", 0.3039, 0.3332, 0.7371], ["Ti", 0.1796, 0.0589, 0.7188], ["O", 0.537, 0.2522, 0.5124], ["Ti", 0.9883, 0.7469, 0.8306], ["Ti", 0.5618, 0.7688, 0.6192], ["O", 0.0732, 0.2293, 0.9531], ["Ti", 0.9028, 0.4951, 0.7594], ["N", 0.8747, 0.3683, 0.9701], ["N", 0.13, 0.6232, 0.9782], ["O", 0.3216, 0.9936, 0.6985], ["N", 0.2548, 0.1702, 0.4923], ["O", 0.9094, 0.5957, 0.6327], ["Ti", 0.7617, 0.1896, 0.6245], ["Zr", 0.3872, 0.5194, 0.5741], ["Ti", 0.9076, 0.9219, 0.9226], ["O", 0.5519, 0.6247, 0.5867], ["O", 0.0476, 0.9947, 0.9358], ["O", 0.5609, 0.7043, 0.9607], ["O", 0.3128, 0.6775, 0.5564], ["O", 0.6915, 0.9863, 0.8133], ["N", 0.4886, 0.0062, 0.5031], ["Ti", 0.182, 0.0296, 0.5179], ["N", 0.3787, 0.7709, 0.6471], ["Ti", 0.5269, 0.0954, 0.8043], ["O", 0.6305, 0.2387, 0.6504], ["O", 0.8855, 0.835, 0.8684], ["O", 0.1831, 0.0605, 0.8631], ["Ti", 0.2676, 0.0082, 0.8172], ["O", 0.6188, 0.7492, 0.7812], ["Ti", 0.8361, 0.6365, 0.6832], ["O", 0.784, 0.9105, 0.7218], ["O", 0.4991, 0.4812, 0.6993], ["Ti", 0.985, 0.7384, 0.6152], ["Ti", 0.2966, 0.8046, 0.5901], ["Ti", 0.632, 0.3874, 0.8259], ["O", 0.9304, 0.8717, 0.7923], ["O", 0.9511, 0.8205, 0.5667], ["O", 0.435, 0.7294, 0.7287], ["O", 0.6369, 0.1161, 0.987], ["O", 0.3617, 0.3697, 0.4651], ["O", 0.1036, 0.7387, 0.8723], ["Ti", 0.8971, 0.9269, 0.5236], ["Ti", 0.1386, 0.2834, 0.5756], ["O", 0.1172, 0.7473, 0.7889], ["Zr", 0.5873, 0.5979, 0.7345], ["O", 0.7935, 0.9306, 0.9626], ["O", 0.2804, 0.9557, 0.5658], ["O", 0.1613, 0.9826, 0.7707], ["O", 0.7697, 0.5183, 0.7233], ["Ti", 0.243, 0.6503, 0.7671], ["O", 0.4804, 0.8557, 0.5798], ["O", 0.7093, 0.5191, 0.9488], ["O", 0.7971, 0.0312, 0.6373], ["O", 0.3878, 0.8615, 0.9828], ["O", 0.935, 0.6619, 0.733], ["O", 0.7595, 0.4942, 0.5443], ["O", 0.1316, 0.3197, 0.6342], ["O", 0.0194, 0.3653, 0.7909], ["O", 0.1739, 0.5071, 0.8893], ["O", 0.5492, 0.7191, 0.8712], ["Ti", 0.0738, 0.6393, 0.9182], ["O", 0.4399, 0.5274, 0.9129], ["O", 0.7837, 0.2651, 0.4915], ["O", 0.185, 0.7528, 0.7148], ["O", 0.3894, 0.8949, 0.8242], ["O", 0.947, 0.5842, 0.814], ["O", 0.5759, 0.8984, 0.6676], ["O", 0.0647, 0.9733, 0.6954], ["O", 0.2941, 0.2626, 0.8969], ["Ti", 0.1551, 0.1111, 0.9205], ["O", 0.7986, 0.3909, 0.7908], ["Ti", 0.5802, 0.602, 0.9128], ["Ti", 0.6709, 0.9, 0.763], ["Ti", 0.457, 0.2194, 0.8937], ["O", 0.7617, 0.2909, 0.8626], ["O", 1.0, 0.3511, 0.5594], ["N", 0.8723, 0.8674, 0.4666], ["Ti", 0.3782, 0.2638, 0.5227], ["Zr", 0.0238, 0.8322, 0.7344], ["O", 0.5809, 0.4982, 0.788], ["O", 0.1139, 0.6298, 0.4674], ["O", 0.1205, 0.1287, 0.5664], ["O", 0.8828, 0.2594, 0.6559], ["O", 0.9086, 0.1231, 0.8056], ["O", 0.9471, 0.5597, 0.8967], ["O", 0.6804, 0.6932, 0.6834], ["N", 0.1831, 0.5104, 0.7962], ["Ti", 0.6343, 0.595, 0.5328], ["N", 0.0209, 0.0204, 0.4961], ["Ti", 0.8612, 0.3767, 0.5289], ["O", 0.6509, 0.1103, 0.458], ["O", 0.5038, 0.3808, 0.5887], ["O", 0.5342, 0.9765, 0.7514]]}, "definitions": "The barrier for holes is the channel's valence edge less the insulator's, and that for electrons is the insulator's conduction edge less the channel's. By our own rule, the glass's valence edge passes over one filled level for every 20 anions, which in oxides usually puts it 0.2 to 0.7 eV under the highest, and with nitrogen can put it further. Its conduction edge passes over up to as many empty levels that are spread over fewer than ten atoms.", "run_times": ["r²SCAN and HSE06 on the channel's crystal in our DFT code (8 atoms): 40 s on 16 vCPUs (AMD EPYC).", "melt, quench and vibrations of the glass with PET-MAD, 6 runs (105 atoms): 2,670 to 7,384 s each on 4 vCPUs (AMD EPYC).", "r²SCAN relaxation of the glass in our DFT code, 6 runs (105 atoms): 166 to 829 s each on 16 vCPUs (AMD EPYC, Intel Xeon).", "levels of the glass in our DFT code, once with HSE06 and twice with dielectric-dependent PBE0, 6 runs (105 atoms): 437 to 533 s each on 16 vCPUs (AMD EPYC, Intel Xeon).", "melt and quench of the insulator on the channel with PET-MAD, 10 runs (225 atoms): 914 to 1,251 s each on 16 vCPUs (AMD EPYC, Intel Xeon).", "r²SCAN relaxation of the stack in our DFT code, 10 runs (225 atoms): 225 to 494 s each on 16 vCPUs (AMD EPYC, Intel Xeon)."]}